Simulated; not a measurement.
{"formula": "ScRuSn", "space_group": "Cmcm", "property": "Mössbauer parameters", "of": {"nucleus": "99Ru"}, "method": {"name": "r²SCAN", "program": "dft", "known_error": "In our tests its isomer shifts missed 11 measured ones by 0.06 mm/s on average, of a range of 1.9."}, "notes": ["The parameters are for atoms at rest. Velocities are for the γ ray of 89.4 keV. The coupling is eQVzz, for the excited level's tabulated quadrupole moment Q of +231 mb (Stone, IAEA, INDC(NDS)-0833, 2021).", "The isomer shift is against Ru metal, from the density at the nucleus by a straight line that is fitted to the measured shifts of 11 sites. Four of those are complex ions, which we calculated in salts of our own choice. We haven't compared this nucleus's calculated couplings with measured ones.", "Spin–orbit coupling is left out, which can move the gradients at and beside Sn. In our tests it moved some heavy elements' by next to nothing, and Bi's in Bi₂Se₃ by over half."], "caution": "The crystal's structure or ground state is in some doubt; see the notes after the results.", "values": {"sites": {"Ru": {"isomer_shift_mm_per_s": -0.46, "quadrupole_coupling_mm_per_s": 0.18, "Vzz_1e21_V_per_m2": 2.37, "asymmetry": 0.23, "Vzz_axis": "along b"}}}, "structure": {"cell": {"a": 4.359, "b": 11.959, "c": 4.411}, "sites": [["Sc", "4c", 0, 0.1099, 0.25], ["Ru", "4c", 0, 0.7547, 0.25], ["Sn", "4c", 0, 0.3851, 0.25]], "relaxed_in": "r²SCAN", "starting_structure": "a calculated one from the Alexandria database"}, "ground_state": {"method": "r²SCAN", "program": "dft", "energy_above_hull_meV_per_atom": 92, "magnetic_order": "none"}, "notes_on_the_results": {"notes": ["By Löwdin's projections, Ru's d orbitals hold 7.57 electrons, and dxy + dx²−y² − (dxz + dyz)/2 − dz² is −0.16, with z along the axis of Vzz. These counts move charge from anions to cations, so they compare only between sites with like neighbours, and to about 0.03 electron. A positive imbalance makes Vzz more positive, but uneven p orbitals, which aren't counted, often outweigh it.", "The remaining notes are on the crystal's structure and ground state.", "The crystal lies 92 meV per atom above another structure of this formula, one from OQMD in space group I4/mmm."]}, "run_times": {"this_property": ["r²SCAN single point with electric field gradients (6 atoms, 3,528 k-points): 15 s on 16 vCPUs (AMD EPYC).", "r²SCAN single point with electric field gradients (6 atoms, 1,600 k-points): 48 s on 4 vCPUs (Intel Xeon).", "r²SCAN single point (6 atoms, 864 k-points): 66 s on 4 vCPUs (Intel Xeon).", "Together these used 12 vCPU-minutes."]}}